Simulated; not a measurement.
{"formula": "RbKCu2F8", "space_group": "I-4", "property": "spin–orbit splittings at the band edges", "method": {"name": "r²SCAN with spin–orbit coupling", "program": "dft", "known_error": "In our tests on 11 semiconductors with no atom heavier than tellurium, r²SCAN's split-off energies were typically 5% under the measured ones (in Carrier and Wei, arXiv:cond-mat/0403409), while its gaps are usually too narrow, and its spin splittings have had only one test against measurement (Sakano et al., arXiv:1205.3005)."}, "notes": ["The bands, and so the gap, were made self-consistent with spin–orbit coupling, with no atom moved.", "Coordinates of k are in the reciprocal axes of the conventional cell.", "The remaining notes are on the crystal's structure and ground state.", "In our tests on oxides and fluorides of Cu or Ag that is beyond divalent, the gap in r²SCAN was typically 45 to 65% narrower than HSE06's, which may itself be too wide."], "values": {"r²SCAN_gap_without_the_coupling_eV": 1.81, "r²SCAN_gap_with_the_coupling_eV": 1.78, "valence_top_at": "zone-boundary point k = (0.5, 0.5, 0.5)", "conduction_bottom_at": "near k = (0, 0, 0.5)", "valence_spin_splitting_meV": 40, "conduction_spin_splitting_meV": 0}, "structure": {"cell": {"a": 5.909, "c": 10.211}, "sites": [["Rb", "2a", 0, 0, 0], ["K", "2c", 0, 0.5, 0.25], ["Cu", "2b", 0, 0, 0.5], ["Cu", "2d", 0, 0.5, 0.75], ["F", "8g", 0.0336, 0.2941, 0.4921], ["F", "8g", 0.0967, 0.7808, 0.7553]], "relaxed_in": "r²SCAN", "starting_structure": "a calculated one from the Alexandria database"}, "ground_state": {"method": "r²SCAN", "program": "dft", "energy_above_hull_meV_per_atom": 64, "magnetic_order": "none"}, "notes_on_the_results": {"notes": ["Without the coupling, neither edge is a threefold level that lies clear of the other bands, so no split-off energy is given.", "Spins at the valence edge: the band's two branches lie 40 meV apart, with their spins along [0 0 1]. The edge is a valley away from the k-points at which time reversal makes them meet, so it has no linear coefficient.", "Spins at the conduction edge: the band's two branches lie within 1 meV of each other. The edge is a valley away from the k-points at which time reversal makes them meet, so it has no linear coefficient."]}, "run_times": {"this_property": ["r²SCAN+SOC single point with band energies (12 atoms, 4×4×4 k-mesh, with a search for the band edges over many further k-points): 41 s on 16 vCPUs (Intel Xeon)."]}}